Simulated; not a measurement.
{"formula": "K2PbNp3S8", "space_group": "R3m", "property": "band gap", "method": {"name": "HSE06, without phonons or spin–orbit coupling", "program": "dft", "known_error": "We have no test on such magnets, and in our tests on four magnetic dioxides of actinides HSE06 missed the measured gap by 0.3 eV on average."}, "notes": ["Whether the gap is direct is judged in the zone of the magnetic cell, which is twice as large as the crystal's primitive cell and folds its bands.", "Spin–orbit coupling, which is left out, splits a partly filled f shell, and may change this gap markedly.", "The remaining notes are on the crystal's structure and ground state.", "A partly filled 5f shell has several states in r²SCAN, and a calculation can end in one that is up to 0.1 eV per atom above the lowest, with another gap and another ranking of the magnetic orders.", "The ground state's moments on neptunium are the spins alone, without the orbital moments that spin–orbit coupling brings. The real moments on neptunium, and their order, may be quite different, or they may vanish.", "r²SCAN puts the filled 5f levels of neptunium too high and the empty ones too low, so the real gap may be much wider than r²SCAN's.", "r²SCAN+rVV10 can choose the wrong magnetic order, or give one to a crystal that really has none."], "values": {"band_gap_eV": 2.25, "gap_type": "indirect, but nearly direct", "least_direct_gap_eV": 2.27, "band_gap_with_spin_orbit_eV": null}, "structure": {"cell": {"a": 8.127, "c": 22.457}, "sites": [["K", "3a", 0, 0, 0], ["K", "3a", 0, 0, 0.3655], ["Pb", "3a", 0, 0, 0.6152], ["Np", "9b", 0.1686, 0.8314, 0.8313], ["S", "3a", 0, 0, 0.2294], ["S", "3a", 0, 0, 0.7694], ["S", "9b", 0.1519, 0.8481, 0.103], ["S", "9b", 0.1756, 0.8244, 0.5643]], "relaxed_in": "r²SCAN+rVV10", "starting_structure": "a calculated one from the Alexandria database"}, "ground_state": {"method": "r²SCAN+rVV10", "program": "dft", "energy_above_hull_meV_per_atom": 101, "band_gap_eV": 1.06, "band_gap_with_spin_orbit_eV": 0.92, "magnetic_order": "antiferromagnetic"}, "notes_on_the_results": {"notes": ["HSE06 with spin–orbit coupling isn't set up here for magnets. The change that the coupling makes in r²SCAN+rVV10 would leave a gap of 2.11 eV, but what it does to this partly filled shell there needn't hold in HSE06."]}, "run_times": {"this_property": ["HSE06 single point with band energies, 2 runs (28 atoms, 15 k-points, bands at 5 k-points, spin-polarised): 28 to 39 min each on 32 vCPUs (Intel Xeon).", "PBEsol+U single point, with its SCF unconverged (28 atoms, 3 k-points, spin-polarised): 2.0 min on 4 vCPUs (Intel Xeon).", "PBEsol+U single point, 2 runs (28 atoms, 3 k-points, spin-polarised): 47 s to 7.0 min each on 4 vCPUs (Intel Xeon).", "PBEsol+U search for the lowest filling of the orbitals (28 atoms, 3 k-points, spin-polarised, light settings): 8.7 min on 4 vCPUs (Intel Xeon).", "Together these used 37 vCPU-hours."]}}